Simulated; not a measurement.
{"formula": "Y2Mg3Rh2", "space_group": "C2/m", "property": "plasma frequency and Fermi velocity", "method": {"name": "r²SCAN", "program": "The DFT code and BoltzTraP2 26.3.1", "known_error": "In our tests on 28 metals, its plasma frequencies missed the measured ones by 13% in the median and were mostly too high, most of all in the magnets Fe and FeSn, at 1.7 and 2.6 times the measured."}, "notes": ["BoltzTraP2 interpolated the bands from 3033 irreducible k-points. The sums over the Fermi surface are at 300 K, without spin–orbit coupling. The plasma frequency is Drude's, unscreened. All electrons are taken to have one mean free path λ, which isn't calculated. Correlations that make electrons heavier are left out."], "values": {"plasma_frequency_eV": 4.05, "rms_fermi_velocity_1e5_m_per_s": 4.98, "resistivity_times_mean_free_path_1e-16_ohm_m2": 15.9, "lowest_plasma_frequency_eV": 3.09, "highest_plasma_frequency_eV": 4.56, "resistivity_times_mean_free_path_along_best_axis_1e-16_ohm_m2": 12.4, "resistivity_times_mean_free_path_along_worst_axis_1e-16_ohm_m2": 24.8}, "structure": {"cell": {"a": 10.138, "b": 4.159, "c": 7.174, "beta": 97.54}, "sites": [["Y", "4i", 0.3743, 0, 0.6302], ["Mg", "2a", 0, 0, 0], ["Mg", "4i", 0.314, 0, 0.1361], ["Rh", "4i", 0.0928, 0, 0.657]], "relaxed_in": "r²SCAN", "starting_structure": "a calculated one from the Alexandria database"}, "ground_state": {"method": "r²SCAN", "program": "dft", "energy_above_hull_meV_per_atom": 52, "magnetic_order": "none"}, "notes_on_the_results": {"notes": ["The plasma frequency is 4.56 eV along b, 4.36 at 22° from c and 3.09 at 8° from [101], with a root mean square of 4.05. On their own k-mesh, these sums have 0.54 states per eV and atom at the Fermi level.", "The resistivity times λ is 12.4 × 10⁻¹⁶ Ω m² along b, 14.6 at 21° from c and 24.8 at 9° from [101], with a harmonic mean of 15.9."]}, "run_times": {"this_property": ["r²SCAN single point with band energies, 8 runs (7 atoms, 300 k-points): from 9 s (bands at 164 k-points) to 19 s (bands at 1,516 k-points) on 16 vCPUs (Intel Xeon), summing to 2.0 min.", "BoltzTraP2, band interpolation and Boltzmann transport, 4 runs (7 atoms, 6 bands): from 3 s (164 irreducible k-points) to 62 s (3,033 irreducible k-points) on 4 vCPUs, summing to 81 s.", "Together these used 37 vCPU-minutes."]}}